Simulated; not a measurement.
{"material": "amorphous SiO₂/largely crystalline HfO₂ with an oxide layer of 75% Pr and 25% Sr", "family": "dipole layers between amorphous silica and largely crystalline hafnia", "design": {"dopant": "Sr", "codopant": "Pr", "share": 75}, "added_cations_1e14_per_cm2": {"Pr": 5.44, "Sr": 1.81}, "method": "Learned potentials made this structure. NEP89 quenched the two films, and PET-MAD relaxed them, and then, with every mass set to 25 u, melted the middle of the stack at 5000 K, held it at 3200 K for 4.5 ps, cooled it to 1400 K in 9 ps and then to 100 K, and relaxed it. r²SCAN in our DFT code at 500 eV (PAW, Γ point, dipole correction) then relaxed it for up to 12 steps, towards 0.12 eV/Å. Atoms tagged 0 stayed where the potentials put them, and those tagged 2 moved as one body. The undoped stacks' and crystalline oxides' values were calculated beforehand in our DFT code, with the same PAW files. A threshold shift is the vacuum step of a blank, which is the same stack with a layer of HfO₂, less this stack's. The learned potential is poor for open 4f shells, so it melted La in place of Pr, and only the DFT relaxation tells the two apart. There Pr is trivalent, with its 4f electrons held in the core, so their levels are left out of the gap.", "check_against_measurements": "This method missed its check: for six elements, differences between mean shifts were 0.32 V off, where 0.25 was allowed and predicting no change gives 0.44. That supports a large change's direction, and not its size. The other quantities are unchecked. No measured shift was compared for Pr. Measured with Sr alone, in other stacks: the most negative of five caps of unknown dose (Kirsch et al., Applied Physics Letters, 2008), whose shifts were 0.25 to 0.6 V in size (Sivasubramani et al., VLSI Symposium 2007).", "limits": "There is no silicon channel, gate metal or fixed charge, and the layer was put at the interface by hand. The potentials have no explicit long-range electrostatics. PET-MAD's energies favour large dipoles more than r²SCAN's do, so it probably exaggerates differences between layers. The slab's free faces can set its gap. The melt's height is fixed by an assumed volume for each oxide, which the added thickness mostly repeats.", "note": "This is one small glass. Its step scatters from glass to glass by 0.6 to 1.2 V, depending on the layer, so only the mean of many is a prediction. A state's shares are as our DFT code divides it among the atoms, and another division would give other shares.", "caution": "Some of these results are doubtful; see the notes after them.", "zero_of_the_shifts": "The blank only adds HfO₂ to HfO₂, which should shift nothing, yet its vacuum step lies 0.26 ± 0.05 V from that of the stack with no layer, for an unknown cause. So the zero of these shifts is unsure by about that much, and those from the blank were mostly more negative than the measured ones.", "threshold_shift_of_all_cells_V": {"mean": -0.801, "standard_error": 0.067, "cells": 128, "mean_from_the_stack_with_no_layer": -0.536}, "r2SCAN": {"vacuum_step_hafnia_less_silica_eV": -0.846, "slab_gap_eV": 4.205, "highest_filled_state_shares": {"O": 0.95, "Si": 0.0, "Hf": 0.05, "Sr": 0.0, "Pr": 0.0}, "lowest_empty_state_shares": {"O": 0.58, "Si": 0.04, "Hf": 0.08, "Sr": 0.08, "Pr": 0.22}, "threshold_shift_V": -0.17, "largest_force_left_eV_per_angstrom": 0.092, "dopants": {"Pr": {"effective_coordination_number": 5.34, "oxygen_bond_angstrom": 2.413, "share_of_its_oxygens_on_Si": 0.48, "share_of_its_oxygens_on_Hf": 0.52}, "Sr": {"effective_coordination_number": 4.39, "oxygen_bond_angstrom": 2.463, "share_of_its_oxygens_on_Si": 0.44, "share_of_its_oxygens_on_Hf": 0.56}}, "Si_O_Si_bridges": 43, "oxygens_on_one_Si": 10, "O_O_bonds": 0}, "structure_from_the_learned_potentials": {"cell_angstrom": [10.5, 10.5, 30.0], "elements": "O Si O O O Si Si Si Si O O Si O O O O Si O O O O O O Si O Si O O O O O Si O O O O Si O O Si O O Si O Si Si O O O Si Si Si Si O Si Si O Si O O O Si Si O O O O O O O O O O Hf O O O Hf Hf Hf O O O Hf O O O O Hf Hf Hf Hf O Hf Hf O O O O O Hf Hf O O O Hf Hf Hf O O O O O O O Hf O O O O O O O Hf O O Hf Hf Hf O O Hf O O O O Hf O O O O O O Hf O O O Sr O O Pr Sr Pr O O O Pr O Pr Pr O Pr O", "tags": "1001110111111100000110001101011101111010101110000101000111010000011100012222111221212111111121221122212122212222111211122112121221112211221122121111111111111111111", "positions_angstrom": [[4.423, 9.962, 12.245], [4.524, 10.298, 6.147], [1.972, 4.996, 6.693], [3.247, 0.114, 10.015], [4.32, 5.628, 10.809], [4.534, 2.79, 12.211], [3.104, 3.962, 7.263], [0.503, 4.336, 12.351], [5.742, 9.204, 11.6], [0.805, 8.205, 10.745], [0.724, 2.81, 12.939], [0.694, 9.03, 12.12], [3.276, 1.769, 12.218], [10.041, 4.11, 11.057], [4.598, 0.019, 7.785], [3.506, 0.895, 5.484], [0.924, 6.164, 7.158], [7.426, 4.479, 6.54], [9.435, 8.549, 8.857], [8.962, 1.424, 12.579], [7.055, 10.171, 11.836], [1.912, 10.171, 7.088], [0.801, 6.593, 8.727], [9.848, 1.529, 6.491], [1.158, 8.135, 13.403], [10.125, 1.866, 13.694], [3.828, 8.836, 5.923], [4.266, 2.097, 15.145], [4.62, 3.964, 6.596], [1.917, 4.999, 11.893], [7.471, 4.772, 11.182], [10.331, 7.469, 9.67], [3.237, 8.404, 8.441], [5.818, 2.172, 12.977], [5.392, 6.799, 16.46], [4.172, 4.202, 12.986], [3.167, 0.276, 11.619], [7.57, 10.186, 7.74], [6.634, 0.681, 15.139], [2.565, 8.672, 6.967], [9.62, 9.431, 12.311], [9.697, 3.078, 6.898], [5.802, 2.01, 14.681], [6.004, 7.924, 12.505], [2.517, 7.666, 14.3], [2.15, 1.126, 6.367], [9.974, 0.565, 7.804], [9.91, 5.659, 6.774], [6.497, 2.114, 7.127], [4.685, 4.435, 9.689], [7.138, 0.727, 6.557], [8.601, 0.088, 11.7], [8.919, 4.444, 7.246], [8.658, 4.427, 8.864], [4.135, 9.626, 9.07], [8.818, 4.959, 10.358], [5.369, 9.08, 10.0], [3.446, 5.453, 12.192], [6.092, 4.233, 8.742], [1.704, 10.286, 12.11], [2.488, 2.455, 7.263], [8.942, 10.105, 8.622], [6.124, 3.7, 7.199], [1.508, 7.546, 6.484], [8.492, 1.073, 5.712], [10.155, 5.258, 13.377], [8.868, 0.266, 10.115], [9.276, 6.526, 10.427], [3.309, 4.565, 8.728], [6.03, 0.002, 5.611], [0.724, 1.404, 5.634], [4.774, 3.11, 10.642], [3.552, 2.645, 22.698], [5.302, 3.762, 22.98], [0.055, 5.172, 22.498], [5.296, 5.133, 24.448], [3.36, 3.401, 18.998], [6.891, 10.39, 20.252], [7.254, 5.55, 20.363], [7.055, 1.179, 24.089], [7.053, 10.422, 22.507], [7.071, 1.881, 20.189], [1.801, 10.382, 24.461], [5.396, 2.78, 19.23], [7.05, 7.896, 22.69], [5.35, 9.208, 20.946], [1.781, 9.116, 20.917], [0.862, 1.9, 17.35], [10.498, 3.624, 16.515], [3.579, 9.962, 20.242], [0.107, 5.286, 20.421], [1.54, 2.501, 19.178], [3.54, 5.173, 22.498], [8.731, 2.549, 19.294], [8.806, 3.76, 22.982], [8.799, 5.135, 24.45], [2.063, 0.627, 19.506], [5.168, 3.942, 20.848], [8.808, 10.383, 24.459], [5.303, 10.383, 24.462], [5.3, 9.013, 22.99], [3.481, 5.172, 20.214], [3.549, 10.421, 22.506], [3.764, 8.758, 18.653], [0.055, 2.646, 22.7], [3.546, 6.424, 24.083], [1.803, 3.763, 22.986], [0.17, 10.177, 20.271], [0.054, 10.423, 22.502], [0.048, 7.897, 22.693], [5.306, 2.326, 24.509], [1.795, 7.576, 24.513], [8.866, 4.046, 20.879], [9.074, 6.603, 20.076], [5.418, 3.442, 17.378], [3.554, 1.176, 24.089], [8.712, 9.334, 20.73], [1.756, 6.32, 20.084], [8.501, 0.424, 18.681], [1.805, 2.325, 24.516], [5.3, 7.573, 24.511], [7.58, 6.347, 14.605], [4.913, 0.841, 19.523], [7.047, 6.426, 24.078], [8.65, 2.776, 17.29], [7.045, 5.172, 22.494], [5.251, 7.389, 18.444], [8.8, 9.014, 22.986], [0.054, 1.174, 24.09], [8.681, 8.585, 16.618], [0.08, 4.043, 18.732], [8.551, 8.278, 18.64], [7.056, 2.646, 22.695], [8.796, 7.575, 24.51], [6.661, 9.052, 18.699], [1.729, 3.871, 20.866], [1.798, 9.014, 22.986], [3.548, 7.896, 22.699], [1.788, 3.836, 15.776], [5.344, 6.397, 20.243], [1.799, 5.134, 24.46], [8.804, 2.326, 24.516], [10.361, 1.695, 20.154], [0.048, 6.427, 24.083], [7.182, 4.093, 19.048], [7.245, 6.625, 18.466], [9.654, 5.455, 16.509], [2.368, 0.811, 15.506], [3.416, 6.668, 13.292], [3.725, 5.933, 18.305], [5.926, 8.217, 14.739], [1.832, 7.514, 17.971], [8.696, 0.564, 16.364], [6.499, 3.462, 15.015], [9.412, 2.849, 14.803], [3.461, 8.862, 14.798], [3.851, 4.496, 16.134], [1.8, 6.901, 15.522], [9.795, 7.074, 14.941], [7.274, 4.91, 16.781], [0.131, 0.613, 14.556], [7.798, 4.398, 13.315], [0.001, 8.914, 18.724]]}, "structure_after_r2SCAN": {"cell_angstrom": [10.5, 10.5, 30.0], "elements": "O Si O O O Si Si Si Si O O Si O O O O Si O O O O O O Si O Si O O O O O Si O O O O Si O O Si O O Si O Si Si O O O Si Si Si Si O Si Si O Si O O O Si Si O O O O O O O O O O Hf O O O Hf Hf Hf O O O Hf O O O O Hf Hf Hf Hf O Hf Hf O O O O O Hf Hf O O O Hf Hf Hf O O O O O O O Hf O O O O O O O Hf O O Hf Hf Hf O O Hf O O O O Hf O O O O O O Hf O O O Sr O O Pr Sr Pr O O O Pr O Pr Pr O Pr O", "tags": "1001110111111100000110001101011101111010101110000101000111010000011100012222111221212111111121221122212122212222111211122112121221112211221122121111111111111111111", "positions_angstrom": [[4.318, 9.92, 12.237], [4.524, 10.298, 6.147], [1.972, 4.996, 6.693], [3.176, 0.073, 9.98], [4.27, 5.571, 10.82], [4.435, 2.696, 12.128], [3.104, 3.962, 7.263], [0.417, 4.177, 12.296], [5.651, 9.152, 11.645], [0.789, 8.148, 10.765], [0.644, 2.656, 12.878], [0.608, 8.962, 12.14], [3.149, 1.734, 12.091], [9.921, 4.001, 11.029], [4.598, 0.019, 7.785], [3.506, 0.895, 5.484], [0.924, 6.164, 7.158], [7.426, 4.479, 6.54], [9.435, 8.549, 8.857], [8.857, 1.356, 12.516], [6.976, 10.105, 11.809], [1.912, 10.171, 7.088], [0.801, 6.593, 8.727], [9.848, 1.529, 6.491], [1.009, 8.049, 13.434], [10.047, 1.71, 13.62], [3.828, 8.836, 5.923], [4.093, 1.805, 14.933], [4.62, 3.964, 6.596], [1.823, 4.849, 11.828], [7.39, 4.801, 11.158], [10.315, 7.45, 9.671], [3.237, 8.404, 8.441], [5.721, 2.021, 12.839], [5.131, 6.269, 16.327], [4.063, 4.086, 12.95], [3.07, 0.212, 11.583], [7.57, 10.186, 7.74], [6.542, 0.503, 14.993], [2.565, 8.672, 6.967], [9.527, 9.353, 12.252], [9.697, 3.078, 6.898], [5.649, 1.779, 14.536], [5.904, 7.883, 12.559], [2.38, 7.498, 14.286], [2.15, 1.126, 6.367], [9.974, 0.565, 7.804], [9.91, 5.659, 6.774], [6.497, 2.114, 7.127], [4.681, 4.417, 9.682], [7.138, 0.727, 6.557], [8.51, 0.01, 11.655], [8.919, 4.444, 7.246], [8.658, 4.427, 8.864], [4.135, 9.626, 9.07], [8.753, 4.95, 10.362], [5.321, 9.044, 10.025], [3.338, 5.342, 12.149], [6.092, 4.233, 8.742], [1.629, 10.208, 12.122], [2.488, 2.455, 7.263], [8.942, 10.105, 8.622], [6.124, 3.7, 7.199], [1.508, 7.546, 6.484], [8.492, 1.073, 5.712], [10.051, 5.052, 13.344], [8.813, 0.263, 10.094], [9.27, 6.495, 10.425], [3.309, 4.565, 8.728], [6.03, 0.002, 5.611], [0.724, 1.404, 5.634], [4.743, 3.064, 10.584], [3.187, 2.081, 22.511], [4.937, 3.198, 22.792], [-0.31, 4.608, 22.31], [4.93, 4.569, 24.261], [3.029, 2.838, 18.823], [6.49, 9.882, 20.05], [6.951, 5.074, 20.218], [6.69, 0.615, 23.901], [6.688, 9.858, 22.32], [6.723, 1.364, 19.995], [1.436, 9.818, 24.273], [5.062, 2.264, 19.032], [6.684, 7.332, 22.502], [4.987, 8.659, 20.748], [1.402, 8.575, 20.715], [0.486, 1.445, 17.173], [10.286, 3.322, 16.469], [3.212, 9.434, 20.066], [-0.233, 4.783, 20.273], [1.201, 1.971, 19.024], [3.175, 4.609, 22.31], [8.382, 2.055, 19.124], [8.44, 3.196, 22.795], [8.434, 4.571, 24.262], [1.7, 0.085, 19.3], [4.798, 3.365, 20.676], [8.442, 9.819, 24.272], [4.937, 9.819, 24.275], [4.934, 8.449, 22.802], [3.145, 4.599, 20.042], [3.184, 9.857, 22.318], [3.392, 8.208, 18.509], [-0.311, 2.082, 22.512], [3.18, 5.86, 23.896], [1.438, 3.199, 22.798], [-0.189, 9.653, 20.065], [-0.311, 9.859, 22.314], [-0.317, 7.333, 22.505], [4.941, 1.762, 24.321], [1.43, 7.012, 24.325], [8.534, 3.509, 20.711], [8.768, 6.091, 19.934], [5.15, 3.009, 17.224], [3.188, 0.612, 23.901], [8.334, 8.82, 20.475], [1.445, 5.77, 19.98], [8.156, -0.055, 18.444], [1.44, 1.761, 24.329], [4.935, 7.009, 24.323], [7.455, 5.968, 14.537], [4.55, 0.317, 19.344], [6.682, 5.862, 23.891], [8.365, 2.422, 17.135], [6.68, 4.608, 22.306], [4.891, 6.863, 18.311], [8.435, 8.45, 22.798], [-0.311, 0.61, 23.902], [8.19, 8.278, 16.291], [-0.221, 3.549, 18.608], [8.166, 7.897, 18.368], [6.691, 2.083, 22.508], [8.43, 7.012, 24.322], [6.256, 8.603, 18.456], [1.389, 3.307, 20.695], [1.433, 8.45, 22.799], [3.183, 7.332, 22.511], [1.577, 3.499, 15.805], [5.005, 5.839, 20.077], [1.434, 4.57, 24.272], [8.438, 1.762, 24.328], [10.002, 1.162, 19.972], [-0.317, 5.864, 23.895], [6.856, 3.63, 18.915], [6.927, 6.21, 18.348], [9.5, 5.203, 16.531], [2.246, 0.473, 15.467], [3.257, 6.546, 13.233], [3.386, 5.404, 18.135], [5.94, 7.862, 14.831], [1.461, 6.944, 17.881], [8.582, 0.277, 16.164], [6.269, 3.262, 14.884], [9.269, 2.653, 14.714], [3.349, 8.644, 14.834], [3.703, 4.16, 15.917], [1.622, 6.647, 15.425], [9.652, 6.749, 14.871], [7.079, 4.501, 16.691], [0.016, 0.419, 14.438], [7.712, 4.063, 13.218], [-0.37, 8.448, 18.444]]}, "notes_on_the_results": {"known_limit": "Where our DFT code holds a lanthanide's 4f shell in the core, it uses pslibrary's PAW files with an added f projector. That projector was set by agreement with VASP, so a repeat in VASP isn't wholly independent. "}, "run_times": ["melt and quench of 2 cells with the learned potential PET-MAD, 64 runs (163 atoms): 2,326 to 5,967 s each on 4 vCPUs (AMD EPYC, Intel Xeon).", "r²SCAN relaxation in our DFT code, 128 runs (163 atoms): 181 to 1,067 s each on 16 vCPUs (AMD EPYC, Intel Xeon).", "HSE06 single point in our DFT code, 4 runs (163 atoms): 485 to 1,467 s each on 16 vCPUs (AMD EPYC, Intel Xeon)."]}